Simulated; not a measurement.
{"formula": "Bi4Se3S3", "space_group": "Pmc2_1", "property": "point defect", "of": {"defect": "F on S's site", "site": ["S", "2b", 0.5, 0.4456, 0.2738]}, "method": {"name": "HSE06 supercell at one k-point, with the atoms held where r²SCAN+rVV10 left them after a search in PBEsol, and corrected for its size", "program": "VASP 6.6.1, with our DFT code for the band gap and the permittivities, and pydefect 0.10.1 for the correction", "known_error": "Twenty donors' levels were 0.13 eV from measured ones on average, but the eight deeper than 0.1 eV were 0.3 off and the worst 1.2."}, "notes": ["Charges from +1 to −1 were calculated, in a supercell of 60 atoms whose images lie 11.3 Å apart. There, at one mean-value k-point, away from Γ, VASP relaxed 13 defect structures with PBEsol, and then, with r²SCAN+rVV10, the best at each charge that the defect held. A relaxation stops, often at its first step in the second functional, once it is predicted to gain under 4 meV more in the first or 8 meV in the second, and that gain is counted. One that runs out of steps may have up to 50 meV left. The size correction (after Kumagai and Oba) uses a static permittivity of 20 to 107 by axis. Of three sites it is on the one that is lowest at a charge of +1, by 0.03 and 0.05 eV in PBEsol. Its other charges were started only there, and on another site its levels may differ.", "Only the nearest neighbours are listed, so longer bonds may be left out.", "The remaining notes are on the crystal's structure and ground state.", "Without spin–orbit coupling, the gap in r²SCAN+rVV10 of a compound of Pb, Bi or Po can be far wider than the real one, as it is in PbTe and Bi₂Te₃.", "With spin–orbit coupling a gap in r²SCAN+rVV10 is usually too narrow, so it needn't be nearer the real one than the gap without."], "caution": "Some of these results are doubtful; see the notes after them.", "values": {"host_band_gap_eV": 1.68, "stable_charges": [1, -1], "further_charges_may_be_stable": true, "transition_levels": [{"charges": "+1/-1", "above_valence_band_eV": 1.59, "below_conduction_band_eV": 0.09}]}, "structure": {"cell": {"a": 4.062, "b": 11.312, "c": 11.572}, "sites": [["Bi", "2a", 0, 0.0877, 0], ["Bi", "2a", 0, 0.2911, 0.3265], ["Bi", "2b", 0.5, 0.2114, 0.6505], ["Bi", "2b", 0.5, 0.4215, 0.9702], ["Se", "2a", 0, 0.0469, 0.7099], ["Se", "2a", 0, 0.3846, 0.5433], ["Se", "2b", 0.5, 0.1177, 0.4337], ["S", "2a", 0, 0.3075, 0.8651], ["S", "2b", 0.5, 0.1991, 0.1063], ["S", "2b", 0.5, 0.4456, 0.2738]], "relaxed_in": "r²SCAN+rVV10", "starting_structure": "a calculated one from the Materials Project"}, "ground_state": {"method": "r²SCAN+rVV10", "program": "our DFT code", "energy_above_hull_meV_per_atom": 11, "magnetic_order": "none"}, "notes_on_the_results": {"notes": ["VASP then ran HSE06 on two of the defect's structures and on the perfect cell, with the atoms held. Those are the states that were stable in r²SCAN or might become so, and the hybrid hasn't tested any other charge. The valence-band top is the perfect cell's highest level, moved by r²SCAN's step from its k-point to the true top, and the gap of 1.7 eV is HSE06's by our DFT code. These values leave out spin–orbit coupling, which narrows the ground state's gap by 0.51 eV.", "As the Fermi level rises through the gap, the defect's charge goes from +1 to −1. (+1/−1) lies 1.59 eV above the valence-band top and 0.09 eV below the conduction-band bottom. It takes more than one electron at once, but there the charge 0 lies 0.09 eV higher by a hydrogen-like estimate, so near that a negative U isn't shown.", "Counting from the valence-band top, the study from r²SCAN+rVV10's energies, in the same gap, has (+1/−1) at 1.54 eV.", "At a charge of +1, it has 3 Bi at 2.49 to 2.56 Å, where S had 3 Bi at 2.74 Å, and lies 0.7 Å off the site. At a charge of −1, it has 3 Bi at 2.40 to 2.86 Å, where S had 3 Bi at 2.74 Å, and lies 0.7 Å off the site, and 2 Bi atoms have moved 0.6 to 0.8 Å off their sites.", "The level (+1/−1) lies so near the conduction-band bottom that the charge −1 may not be stable."]}, "run_times": {"this_property": ["Our DFT code, r²SCAN single point, 2 runs (20 atoms): 25 s (20 k-points) and 49 s (84 k-points) on 4 vCPUs (AMD EPYC).", "Our DFT code, r²SCAN single point with band energies, 2 runs (20 atoms, 20 k-points): 19 s (bands at 18 k-points) and 28 s (bands at 59 k-points) on 16 vCPUs (AMD EPYC).", "Our DFT code, r²SCAN single point with band energies, 2 runs (20 atoms): 31 s (20 k-points, bands at 7 k-points) and 41 s (63 k-points, bands at 4 k-points) on 4 vCPUs (AMD EPYC).", "Our DFT code, HSE06 single point with band energies (20 atoms, 32 k-points, bands at 3 k-points): 3.5 min on 32 vCPUs (AMD EPYC).", "Our DFT code, r²SCAN DFPT Γ-point phonons, permittivity and Born charges with their ground state (20 atoms, 40 k-points, further k-points of its own for the field's response): 5.7 min on 16 vCPUs (AMD EPYC).", "pydefect, finite-size charge corrections, 14 runs: 2 to 4 s each on 4 vCPUs, summing to 44 s.", "Its runs, timed or not, include those on the perfect crystal, and the semilocal search for the defect's structures."]}}